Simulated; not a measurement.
{"property": "XPS core-level shifts at a defect", "host": "α-Al₂O₃", "formula": "Al2O3", "space_group": "R-3c", "defect": "Tc on a site of Al", "symbol": "Tc_Al(-2)", "charge": -2, "series": ["Core-level shifts of the host's atoms around a guest on a site of Al in α-Al₂O₃"], "method": "Every value is calculated by DFT, and not measured, in the plane-wave PAW program VASP 6.6.1. The cell has 190 sites, on a lattice from r²SCAN in our DFT code, with one mean-value k-point, a cutoff of 410 eV and the PAW files Al_GW, O and Tc_pv. The start is the lowest state of this charge in an earlier search of many sites, shapes and spins, in r²SCAN and HSE06. Its relaxation is in the meta-GGA r²SCAN, as a closed shell. That state's bonds, charges and core levels are used to choose at most three atoms, within 5.5 Å of the defect. On that structure, r²SCAN, the screened hybrid HSE06 and the GGA PBEsol give each one's binding energy as the difference of two total energies (ΔSCF), without and with a whole core hole. Its electron leaves the cell, the valence electrons relax, and the atoms and the other core electrons are held. The hole has no spin, and there is no spin–orbit coupling. Such an energy holds a constant of the PAW file, so only its shift is given, from a reference in the same supercell. Our own code aligns each cell with the perfect one by its far atoms' core levels, and takes out the potential of a charged defect's images, as Kumagai and Oba's point charges (Phys. Rev. B 89, 195205) in the crystal's calculated static permittivity. Bader charges are from critic2, with the smooth valence density summed in the whole density's basins, so they can differ from all-electron ones. The warm-ups start from neutral atoms' density, which in a charged cell draws a harmless warning from VASP's mixer (BRMIX).", "definitions": "A positive shift is to a higher binding energy. It's that between two peaks of one sample, with one Fermi level, in the limit of few defects. A defect that moves the Fermi level also moves all the peaks together, which isn't counted. A charged defect's own potential is counted, with no screening by free carriers or by a nearby defect of the other sign. The initial-state part is from the Kohn–Sham core level in the ground state, and the screening part is the rest, which is negative where the electrons screen the hole better than at the reference. The final state is the one that an SCF with a closed shell reached, and there are no satellites, widths or intensities. Few atoms lie beside a dilute defect, so a shift doesn't show that its peak could be seen. A small v is a vacancy.", "lab_check": "This method missed its lab check, whose mark was a mean miss of 25%. On 36 shifts of a host's atom with one or two known bonds changed, r²SCAN's mean miss was 0.63 eV, or 56% of the measured shifts' mean size (59% in HSE06 and 52% in PBEsol). Of the 34 that were measured at 0.3 eV or more, it gave 33 the right sign and 1 almost no shift, but it gave the smaller shift of Si–H in silicon the wrong sign. All are lines of O, C, Si, Ge or As, so no metal's line was checked, and none was measured at a lone defect in a bulk crystal. They are of the same bond at a surface, at an interface or in a film, where its strain, screening and charge differ. Our shift was too large in 13 of the 14 where our defect was charged (mostly O–H), and too small in 15 of the 22 where it was neutral. On 6 shifts between two forms of a guest, mostly in heavily doped or implanted samples, r²SCAN's mean miss was 2.55 eV (89%), with every sign right. Most of that miss is from two shifts in SiO₂ between forms of opposite charge, which it made about 2.5 times too large.", "known_error": "In our tests in r²SCAN, a cell about twice as large moved 35 shifts at 16 charged defects by a mean 0.02 eV (1.5% of their mean size) and at most 0.08, and 12 shifts at 6 neutral ones by a mean 0.04 eV (6%) and at most 0.15, at a deep defect in silicon. A cutoff of 600 eV with harder PAW files for the light elements moved 20 shifts by a mean 0.01 eV (0.7%). Like atoms' core levels in the perfect cells differ by up to 0.04 eV, and mostly by under 0.01, so a shift of under 0.1 eV means little. Searching 47 defects again, with three times the random moves, found a state that was over 0.1 eV lower at 5 of their 154 stable charges (3%), all in oxides.", "notes": ["Tc's own line isn't given, as this defect is the reference for Tc's other forms in this crystal.", "In our tests on a few gas molecules, the frozen core of this PAW file for Al put two Al 2p shifts a mean 0.15 eV (12%) off all-electron ΔSCF's in PySCF."], "lines": [{"line": "O 1s", "atom": "O7", "which": "the O whose bonds the defect changes most, or one of several such, which is on or near a site of its own, 2.1 Å from the nearest part of the defect", "neighbours_in_r²SCAN": "3 Al at 1.77 to 1.89 Å and 1 Tc at 2.15 Å", "Bader_charge_in_r²SCAN_e": -1.61, "against": "the line of O in the perfect crystal", "shift_eV": {"r²SCAN": -1.66, "HSE06": -1.62, "PBEsol": -1.55}, "agreement_between_methods": "The three methods agree on the sign. They span 0.11 eV, or 7% of their mean size.", "parts_in_r²SCAN_eV": {"initial_state": -1.54, "screening": -0.12}, "alignment_and_images_included_in_r²SCAN_eV": -0.62, "reference_sites_in_r²SCAN": [{"neighbours": "4 Al at 1.86 to 1.97 Å", "Bader_charge_e": -1.67}]}, {"line": "Al 2p", "atom": "Al8", "which": "of the Al at and around the defect, the one with the largest initial-state shift, which is on or near a site of its own, 2.5 Å from the nearest part of the defect", "neighbours_in_r²SCAN": "6 O at 1.91 to 1.96 Å", "Bader_charge_in_r²SCAN_e": 2.51, "against": "the line of Al in the perfect crystal", "shift_eV": {"r²SCAN": -1.16, "HSE06": -1.1, "PBEsol": -1.14}, "agreement_between_methods": "The three methods agree on the sign. They span 0.06 eV, or 5% of their mean size.", "parts_in_r²SCAN_eV": {"initial_state": -0.97, "screening": -0.19}, "alignment_and_images_included_in_r²SCAN_eV": -0.61, "reference_sites_in_r²SCAN": [{"neighbours": "6 O at 1.86 to 1.97 Å", "Bader_charge_e": 2.51}]}], "structure_in_r²SCAN": {"shape": "One Tc lies on a 6-fold site of Al, with 6 O at 2.14 to 2.15 Å and 4 Al at 2.49 to 2.68 Å.", "largest_force_eV_per_Å": 0.01, "nearest_and_most_shifted_atoms": {"columns": "atom, x, y and z (Å from the defect's middle), Bader charge (e), and initial-state shift (eV; Al 2p and O 1s) from its own site in the perfect crystal, or for one of the defect's own atoms from its reference", "rows": ["Tc1 0.000 0.000 0.000 +0.61 –", "O2 0.835 -1.395 -1.398 -1.61 -1.28", "O3 -1.626 -0.025 -1.399 -1.61 -1.28", "O4 0.792 1.420 -1.399 -1.61 -1.28", "O5 -1.048 -1.547 1.059 -1.61 -1.54", "O6 1.864 -0.134 1.058 -1.61 -1.54", "O7 -0.816 1.682 1.059 -1.61 -1.54", "Al8 0.001 0.000 -2.486 +2.51 -0.97", "Al9 0.000 2.652 -0.346 +2.51 -0.92", "Al10 -2.297 -1.326 -0.346 +2.51 -0.92", "Al11 2.298 -1.327 -0.346 +2.51 -0.93", "O12 1.466 2.759 0.967 -1.68 -0.75", "O13 1.657 -2.649 0.966 -1.68 -0.75", "O14 -3.123 -0.110 0.967 -1.68 -0.75", "Al15 2.374 1.385 1.803 +2.51 -0.93", "Al16 0.012 -2.749 1.803 +2.51 -0.93", "O17 -0.729 4.088 0.974 -1.67 -0.96"]}, "primitive_cell_Å": ["-4.7596 0.0000 0.0000", "2.3798 -4.1219 0.0000", "-2.3798 1.3740 4.3321"], "supercell_matrix": [[-2, -3, -1], [0, 2, -1], [3, 0, -1]], "nearest_image_Å": 12.7}, "run_times": ["r²SCAN relaxation in VASP, with core levels and a triplet's single point (190 atoms): 624 s on 16 vCPUs (AMD EPYC).", "r²SCAN relaxation of the perfect cell in VASP, with core levels and Bader charges (190 atoms): 284 s on 16 vCPUs (AMD EPYC).", "r²SCAN single point in VASP, and its Bader charges in critic2, 2 runs (190 atoms): 170 to 226 s each on 16 vCPUs (AMD EPYC).", "r²SCAN single points without a core hole and with each, in VASP, from a semilocal warm-up, 3 runs (190 atoms): 305 to 806 s each on 16 vCPUs (AMD EPYC).", "HSE06 single point without a core hole, in VASP, from a semilocal warm-up, 2 runs (190 atoms): 789 to 979 s each on 16 vCPUs (AMD EPYC).", "HSE06 single point with a core hole, in VASP, from a semilocal warm-up, 4 runs (190 atoms): 795 to 1,133 s each on 16 vCPUs (AMD EPYC, Intel Xeon).", "PBEsol single points without a core hole and with each, in VASP, from a semilocal warm-up, 3 runs (190 atoms): 177 to 738 s each on 16 vCPUs (AMD EPYC).", "PBEsol single point without a core hole, in VASP, from a semilocal warm-up (190 atoms): 63 s on 16 vCPUs (Intel Xeon)."]}